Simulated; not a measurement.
{"formula": "ScFeSi2", "space_group": "Cmce", "property": "magnetic moments under pressure", "method": {"name": "r²SCAN, from cells of slightly less and more volume with the shape and atoms relaxed, at 0 K", "program": "dft", "known_error": "In our tests of r²SCAN on three strongly magnetic metals, the net moment's fall with pressure was within 12% of the measured one in two of them, but three times too small in YFe₂, and in 29 crystals whose d ln m/d ln V was 1 or more, another meta-GGA found no magnetic order in half, and typically differed by a factor of two in the rest."}, "notes": ["The remaining notes are on the crystal's structure and ground state.", "r²SCAN puts the magnetic metals Cr, Fe and Co too low in energy beside many of their compounds, so one that has been made can seem unstable, most of all where that element is among its competing phases.", "r²SCAN can give a metal moments that are too large, or that the real one lacks, and can choose the wrong order."], "caution": "The crystal's structure or ground state is in some doubt; see the notes after the results.", "values": {"log_moment_slope_with_log_volume": 2.51, "hydrostatic_bulk_modulus_GPa": 136}, "structure": {"cell": {"a": 5.02, "b": 18.868, "c": 14.258}, "sites": [["Sc", "8f", 0, 0.0324, 0.1772], ["Sc", "8f", 0, 0.1226, 0.914], ["Sc", "8f", 0, 0.204, 0.6814], ["Fe", "8c", 0.25, 0.25, 0], ["Fe", "8e", 0.25, 0.1605, 0.25], ["Fe", "8f", 0, 0.0406, 0.6229], ["Si", "8d", 0.2465, 0, 0], ["Si", "8e", 0.25, 0.4145, 0.25], ["Si", "8f", 0, 0.0862, 0.358], ["Si", "8f", 0, 0.1388, 0.5077], ["Si", "8f", 0, 0.1659, 0.0996], ["Si", "8f", 0, 0.2363, 0.3563]], "relaxed_in": "r²SCAN", "starting_structure": "a calculated one from the Materials Project"}, "ground_state": {"method": "r²SCAN", "program": "dft", "energy_above_hull_meV_per_atom": 32, "magnetic_order": "ferrimagnetic", "kind_of_order_is_decided_in_this_method": false}, "notes_on_the_results": {"notes": ["With 2% less and more volume (steps of 0.02 in ln V), and the shape and atoms relaxed, in the same magnetic order, the pressure changes by +2.85 and −2.58 GPa, which is a bulk modulus of 136 GPa. Each 1% of volume changes a by 0.33%, b by 0.40% and c by 0.27%.", "The integral of the spin density's size, which is 0.39 μB per atom, changes by −4.87% when squeezed and by +5.19% when stretched, so d ln m/d ln V is 2.51. The net moment changes by −0.001 and +0.003 μB per formula unit.", "The remaining notes are on the crystal's structure and ground state.", "The magnetic order is undecided, since the lowest states are too close to rank with confidence."]}, "run_times": {"this_property": ["r²SCAN relaxation in a fixed cell, 6 runs (48 atoms, 144 k-points, spin-polarised): from 2.0 min (4 steps) to 7.3 min (5 steps) on 16 vCPUs, summing to 26 min."]}}